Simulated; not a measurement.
{"subject": "A step of wet etching: the Sc–O bond of Sc(OH)₂(H₂O)–OSc(OH)₂(H₂O), attacked in water by F⁻, with 3 further water molecules", "context": "The cluster is a free molecule that stands for one site of Sc₂O₃, with no lattice to hold it. A metal starts with at most four neighbours here, fewer than it has in many solids, and so may react far more easily than its film. Its levels include its uptake of water, which is taken to be fast, so they aren't like for like with a nonmetal's. It can take up only the case's own few waters, which it shares with any second metal, so it may still have too few. The etchant is met in ammonium fluoride and buffered HF. Clusters and etchants are crossed systematically, so this needn't be a workable etch, and one step's rate isn't a film's etch rate.", "cluster_smiles": "[OH][Sc]([OH])(<-[OH2])[O:2][Sc:1]([OH])([OH])<-[OH2]", "etchant_smiles": "[F-:3]", "numbered_atoms": "1 is the centre, 2 leaves it, and 3 or an atom like it attacks. Protons on N, O, S and halogens are free to move, so the names are of the starting forms.", "total_charge": -1, "method": {"search": "A learned potential (OrbMol-v2), with a correction for the solvent that we fitted to DFT, searched at random for the complexes, intermediates and saddles, with protons passing directly or by way of the other molecules. It kept only paths on which the named etchant breaks the named bond, though a water may bind the centre too, and which leave the cluster's other bonds whole. So an attack by another of the molecules, on another bond or on a capping group may be faster. It also left out structures with a further bridge to a metal, which can be much lower. Most of that search ran on a quicker network that we taught to copy the potential, which then refined the lowest. A second search tried more of the waters on each metal, and other ways of sharing them and their protons, at the minima and saddles of the likelier paths, and a third did so again at those that then seemed to decide the barrier. DFT converged those that seemed clearly lower, and ωB97M-V chose among them. B3LYP-D4 binds each of a metal's ligands about 10 kJ/mol more weakly than ωB97M-V. That, and its liking for H₃O⁺, were then allowed for in choosing those forms, the paths and the side wells. All structures are closed shells, so no path by way of radicals, or of the solid's own electrons and holes, was searched.", "structures_and_vibrations": "B3LYP-D4 in PySCF, in a C-PCM continuum of water with SMD's radii (but at least 2 Å for metals), then converged the lowest candidates, followed each saddle downhill to both its ends by relaxations in short steps, and gave the vibrations, by differences of its forces. Its basis is def2-SVP on H to F, and def2-TZVP on heavier atoms without the main groups' f functions, with diffuse functions on N, chalcogens and halogens. Every structure, vibration and energy here is from DFT or beyond. ", "energies": "Final energies are single points by PySCF, in the def2-TZVPD basis with density fitting, in SMD's continuum of water at 25 °C, with SMD18's radii for Br and I and at least 2 Å for each metal. Elements past Kr have def2's scalar-relativistic core potentials, and there is no other relativity, no spin–orbit coupling and no counterpoise correction. The second continuum is C-PCM, with 1.2 times the van der Waals radii (1.32 Å for H, and at least 2.4 Å for metals) and no surface tensions. The values in a vacuum are on the same structures. There most ions with two or more negative charges don't bind their last electrons, which only the basis holds in. CCSD(T) is a composite estimate of its basis limit in a vacuum, with ωB97M-V's solvation energy added: Hartree–Fock in quadruple zeta, MP2's correlation extrapolated from triple and quadruple zeta (both by PySCF), and Psi4's DLPNO-CCSD(T) less its local MP2 in triple zeta, with its normal cut-offs, but for a tight one on pairs and looser ones on triples. The bases are jun-cc-pV(n+d)Z for H, B to F and Al to Cl, cc-pwCVnZ for the d block, and aug-cc-pwCVnZ less its highest diffuse shell for the heavier p block, with core potentials from Cu on. The d block's outer cores and the heavier p block's d shells are correlated, and other cores are frozen. On 14 small reactions of ours, the local approximation was 0.014 eV (0.6% of their mean size) from canonical CCSD(T) on average, and at most 0.04 eV (3%), and bound every complex a little too weakly.", "charges_and_bond_orders": "Charges, Wiberg's bond orders (both in intrinsic atomic orbitals) and frontier levels are ωB97M-V's in SMD. Atoms are numbered by their lines in that point's own structure, and angles are in degrees.", "free_energies": "A free energy adds to each method's energy the zero-point and thermal terms of a rigid rotor and harmonic oscillator, with Grimme's free-rotor entropy for soft modes, at 1 mol/L. Each state is the lowest arrangement that was found for it, with no symmetry number or entropy of conformers, so values are for one bond. Changes of conformer and of hydrogen bonds, the moves of protons away from an intermediate's centre or within the reactants' and products' complexes, and a metal's uptake of water are all taken to be fast.", "barriers_and_rates": "The barrier is the largest rise in free energy along the path, from the separate reactants, their complex, or any intermediate that is reached before that rise's top. B3LYP-D4, with estimated thermal terms, judges which minima off the path are so reached. But where such a minimum seemed deep enough to raise the barrier, and its way in lay within about 30 kJ/mol of that top, ωB97M-V at 25 °C settles it for all methods. Every method's barrier is along the path that is lowest by ωB97M-V, which needn't be its own lowest. Rates are Eyring's, with no tunnelling or recrossing. The continuum is that of pure water at 25 °C at every temperature, which is a rough stand-in for a hot or concentrated bath, and its own entropy is counted in the energy. Bringing molecules together costs a gas's entropy here, so a barrier from the separate reactants probably grows too fast with temperature, by roughly 15 kJ/mol in 100 K, and these rates give no reliable activation energy."}, "known_errors": "These calculations missed their check against measurements, in every method. On 31 measured rates of molecules in water, ωB97M-V's barriers are 13 kJ/mol (17%) off on average, which is over a hundredfold in rate. It orders 49 of 53 clearly different pairs of molecules' rates rightly, but its differences are about as far off as the measured ones are large. Against 19 etch rates of Si, Ge and their compounds, each taken as one site's barrier, it's 27 kJ/mol (30%) off, and orders only 16 of 21 clear pairs rightly, so it doesn't predict selectivities. Its 22 activation energies are 30 kJ/mol (51%) too low on average. No molecule tested an oxidation, fluoride's attack on Si, or any bond of Si or Ge but Si–O, and nothing tested HfO₂, ZrO₂, a low-k film or any III–V compound but AlN. For metals, ωB97M-V's barriers are 15 kJ/mol (29%) too low on average for eight exchanges on dissolved Al and Ga. Against nine etch rates of metals' oxides they are 44 (54%) too low, and order only 8 of 14 clear pairs rightly. In our own tests, three new searches in place of the one, with an earlier and less thorough way of following them up, moved 102 barriers by 4 kJ/mol (6%) on average, 13 of them by over 10, and by at most 26. Converging and vibrating the structures again in a triple-zeta basis on every atom moved 21 smaller cases' barriers by 1.2 kJ/mol (1.4%) on average, and by at most 4. The forces leave out the grid's response. Adding it, on a finer grid, moved 34 structures' free energies by 0.3 kJ/mol on average (0.4% of a typical barrier), and by at most 3.", "separate_reactants": {"about": "The zero of every level is the cluster alone at 1 mol/L, and the etchant together with its waters at 1 mol/L, each in the continuum. The cluster's form has OH(Sc) and OH(Sc)(Sc) in place of the named form's O(Sc)(Sc) and OH₂(Sc), since none was found that is clearly lower by ωB97M-V. Its metal has taken up no more water there, so the other levels include any that it then binds.", "cluster": {"centre": "Sc6", "centre's_charge": 1.46, "centre's_neighbours": [{"atoms": "Sc6–O5", "group": "OH(Sc), which leaves", "length_ang": 2.069, "bond_order": 0.47, "charge": -0.84, "hydrogen_bonds_accepted": 0}, {"atoms": "Sc6–O7", "group": "OH", "length_ang": 1.958, "bond_order": 0.78, "charge": -0.93, "hydrogen_bonds_accepted": 0, "angle_from_the_leaving_atom": 110}, {"atoms": "Sc6–O8", "group": "OH", "length_ang": 1.951, "bond_order": 0.78, "charge": -0.93, "hydrogen_bonds_accepted": 0, "angle_from_the_leaving_atom": 111}, {"atoms": "Sc6–O9", "group": "OH", "length_ang": 2.017, "bond_order": 0.59, "charge": -0.88, "hydrogen_bonds_accepted": 1, "angle_from_the_leaving_atom": 100}], "highest_filled_eV": -10.714, "lowest_empty_eV": 0.479, "imaginary_modes_counted_as_real_per_cm": ["23i"]}, "etchant_with_its_waters": {"molecules": "F⁻ + 3 H₂O", "highest_filled_eV": -11.043, "imaginary_modes_counted_as_real_per_cm": ["44i"]}}, "mechanism": "binding first: the metal takes a new group, beside its waters or in place of one, and the bond breaks afterwards", "lowest_path_found": [{"point": "the reactants' complex", "molecules": "Sc₂H₁₄O₁₀ + F⁻", "free_energy_at_25_C_kJ_per_mol": {"ωB97M-V": -54.7, "PBE0-D3(BJ)": -35.8, "r²SCAN-D4": -56.8, "LC-ωPBE-D3(BJ)": -40.1, "ωB97M-V in C-PCM": -84.5}, "energy_without_thermal_terms_by_ωB97M-V_kJ_per_mol": -159.2, "centre": "Sc6", "centre's_charge": 1.38, "centre's_neighbours": [{"atoms": "Sc6–O5", "group": "OH(Sc), which leaves", "length_ang": 2.073, "bond_order": 0.48, "charge": -0.87, "hydrogen_bonds_accepted": 0}, {"atoms": "Sc6–O8", "group": "OH", "length_ang": 1.987, "bond_order": 0.75, "charge": -0.93, "hydrogen_bonds_accepted": 0, "angle_from_the_leaving_atom": 126}, {"atoms": "Sc6–O9", "group": "OH₂", "length_ang": 2.257, "bond_order": 0.3, "charge": -0.74, "hydrogen_bonds_accepted": 0, "angle_from_the_leaving_atom": 82}, {"atoms": "Sc6–O11", "group": "OH", "length_ang": 2.028, "bond_order": 0.58, "charge": -0.94, "hydrogen_bonds_accepted": 1, "angle_from_the_leaving_atom": 114}, {"atoms": "Sc6–O12", "group": "OH", "length_ang": 2.054, "bond_order": 0.56, "charge": -0.9, "hydrogen_bonds_accepted": 1, "angle_from_the_leaving_atom": 87}]}, {"point": "saddle 1", "what": "Between the two ends of its descents, Sc6–F10 forms.", "unstable_mode_per_cm": "114i", "that_mode_mostly_changes": ["Sc6–F10"], "free_energy_at_25_C_kJ_per_mol": {"ωB97M-V": -32.9, "PBE0-D3(BJ)": -6.6, "r²SCAN-D4": -33.4, "LC-ωPBE-D3(BJ)": -14.6, "ωB97M-V in C-PCM": -55.5}, "energy_without_thermal_terms_by_ωB97M-V_kJ_per_mol": -135.4, "centre": "Sc6", "centre's_charge": 1.35, "centre's_neighbours": [{"atoms": "Sc6–O5", "group": "OH(Sc), which leaves", "length_ang": 2.084, "bond_order": 0.47, "charge": -0.87, "hydrogen_bonds_accepted": 0}, {"atoms": "Sc6–O7", "group": "OH", "length_ang": 1.964, "bond_order": 0.8, "charge": -0.91, "hydrogen_bonds_accepted": 0, "angle_from_the_leaving_atom": 106}, {"atoms": "Sc6–F10", "group": "F", "length_ang": 2.712, "bond_order": 0.11, "charge": -0.68, "hydrogen_bonds_accepted": 3, "angle_from_the_leaving_atom": 77}, {"atoms": "Sc6–O11", "group": "OH₂", "length_ang": 2.194, "bond_order": 0.35, "charge": -0.74, "hydrogen_bonds_accepted": 0, "angle_from_the_leaving_atom": 82}, {"atoms": "Sc6–O12", "group": "OH", "length_ang": 1.985, "bond_order": 0.73, "charge": -0.95, "hydrogen_bonds_accepted": 0, "angle_from_the_leaving_atom": 149}, {"atoms": "Sc6–O13", "group": "OH₂", "length_ang": 2.262, "bond_order": 0.28, "charge": -0.74, "hydrogen_bonds_accepted": 0, "angle_from_the_leaving_atom": 87}]}, {"point": "intermediate 1", "what": "an intermediate with the bond whole, and a new group other than water on the metal", "molecules": "Sc₂H₁₂O₉F⁻ + H₂O", "free_energy_at_25_C_kJ_per_mol": {"ωB97M-V": -82.2, "PBE0-D3(BJ)": -63.4, "r²SCAN-D4": -83.3, "LC-ωPBE-D3(BJ)": -68.1, "ωB97M-V in C-PCM": -117.4}, "energy_without_thermal_terms_by_ωB97M-V_kJ_per_mol": -181.3, "centre": "Sc6", "centre's_charge": 1.34, "centre's_neighbours": [{"atoms": "Sc6–O5", "group": "OH(Sc), which leaves", "length_ang": 2.167, "bond_order": 0.38, "charge": -0.88, "hydrogen_bonds_accepted": 0}, {"atoms": "Sc6–O7", "group": "OH", "length_ang": 2.057, "bond_order": 0.56, "charge": -0.9, "hydrogen_bonds_accepted": 1, "angle_from_the_leaving_atom": 87}, {"atoms": "Sc6–O8", "group": "OH₂", "length_ang": 2.274, "bond_order": 0.28, "charge": -0.74, "hydrogen_bonds_accepted": 0, "angle_from_the_leaving_atom": 85}, {"atoms": "Sc6–F10", "group": "F", "length_ang": 1.976, "bond_order": 0.59, "charge": -0.65, "hydrogen_bonds_accepted": 0, "angle_from_the_leaving_atom": 173}, {"atoms": "Sc6–O11", "group": "OH", "length_ang": 2.013, "bond_order": 0.69, "charge": -0.96, "hydrogen_bonds_accepted": 0, "angle_from_the_leaving_atom": 92}, {"atoms": "Sc6–O12", "group": "OH₂", "length_ang": 2.293, "bond_order": 0.27, "charge": -0.75, "hydrogen_bonds_accepted": 0, "angle_from_the_leaving_atom": 89}]}, {"point": "saddle 2", "what": "Between the two ends of its descents, Sc6–O5 breaks and H23 moves from O8 to O5.", "unstable_mode_per_cm": "836i", "that_mode_mostly_changes": ["O8–H23", "O5–H23"], "free_energy_at_25_C_kJ_per_mol": {"ωB97M-V": -51.0, "PBE0-D3(BJ)": -31.0, "r²SCAN-D4": -56.9, "LC-ωPBE-D3(BJ)": -38.0, "ωB97M-V in C-PCM": -85.5}, "energy_without_thermal_terms_by_ωB97M-V_kJ_per_mol": -130.4, "centre": "Sc6", "centre's_charge": 1.38, "centre's_neighbours": [{"atoms": "Sc6–O5", "group": "OH₂(Sc), which leaves", "length_ang": 2.616, "bond_order": 0.13, "charge": -0.79, "hydrogen_bonds_accepted": 0}, {"atoms": "Sc6–O7", "group": "OH", "length_ang": 1.981, "bond_order": 0.76, "charge": -0.93, "hydrogen_bonds_accepted": 0, "angle_from_the_leaving_atom": 165}, {"atoms": "Sc6–O8", "group": "OH", "length_ang": 2.173, "bond_order": 0.37, "charge": -0.87, "hydrogen_bonds_accepted": 1, "angle_from_the_leaving_atom": 59}, {"atoms": "Sc6–F10", "group": "F", "length_ang": 1.956, "bond_order": 0.61, "charge": -0.65, "hydrogen_bonds_accepted": 0, "angle_from_the_leaving_atom": 86}, {"atoms": "Sc6–O11", "group": "OH", "length_ang": 2.052, "bond_order": 0.54, "charge": -0.91, "hydrogen_bonds_accepted": 1, "angle_from_the_leaving_atom": 86}, {"atoms": "Sc6–O12", "group": "OH₂", "length_ang": 2.223, "bond_order": 0.3, "charge": -0.77, "hydrogen_bonds_accepted": 0, "angle_from_the_leaving_atom": 84}], "other_changing_bonds": [{"atoms": "O5–H23", "length_ang": 1.178, "bond_order": 0.44}, {"atoms": "O8–H23", "length_ang": 1.241, "bond_order": 0.38}]}, {"point": "the products' complex", "molecules": "ScH₉O₆ + ScH₅O₄F⁻", "free_energy_at_25_C_kJ_per_mol": {"ωB97M-V": -58.3, "PBE0-D3(BJ)": -38.0, "r²SCAN-D4": -58.5, "LC-ωPBE-D3(BJ)": -43.3, "ωB97M-V in C-PCM": -92.7}, "energy_without_thermal_terms_by_ωB97M-V_kJ_per_mol": -144.9, "centre": "Sc6", "centre's_charge": 1.4, "centre's_neighbours": [{"atoms": "Sc6–O5", "group": "OH₂(Sc), which leaves", "length_ang": 3.732, "bond_order": 0, "charge": -0.75, "hydrogen_bonds_accepted": 0}, {"atoms": "Sc6–O7", "group": "OH₂", "length_ang": 2.233, "bond_order": 0.3, "charge": -0.77, "hydrogen_bonds_accepted": 0}, {"atoms": "Sc6–O8", "group": "OH", "length_ang": 2.008, "bond_order": 0.69, "charge": -0.97, "hydrogen_bonds_accepted": 0}, {"atoms": "Sc6–F10", "group": "F", "length_ang": 1.966, "bond_order": 0.59, "charge": -0.66, "hydrogen_bonds_accepted": 0}, {"atoms": "Sc6–O11", "group": "OH", "length_ang": 2.044, "bond_order": 0.55, "charge": -0.92, "hydrogen_bonds_accepted": 1}, {"atoms": "Sc6–O12", "group": "OH", "length_ang": 2.041, "bond_order": 0.56, "charge": -0.91, "hydrogen_bonds_accepted": 1}]}], "barrier": {"at_25_C_kJ_per_mol": {"ωB97M-V": 31.2, "PBE0-D3(BJ)": 32.3, "r²SCAN-D4": 26.4, "LC-ωPBE-D3(BJ)": 30.0, "ωB97M-V in C-PCM": 31.9}, "range_over_the_methods_kJ_per_mol": 5.9, "that_range_as_percent_of_ωB97M-V's_barrier": 19, "by_ωB97M-V_it_runs": "from intermediate 1 to saddle 2", "its_parts_by_ωB97M-V_kJ_per_mol": {"energy_in_a_vacuum": 49.5, "the_continuum": 1.4, "zero_point_energy": -16.3, "thermal_enthalpy": 2.1, "minus_T_times_entropy": -5.4}, "the_same_rise_by_the_structures'_B3LYP-D4_kJ_per_mol": 35.6}, "rates": [{"celsius": 25, "barrier_by_ωB97M-V_kJ_per_mol": 31.2, "log10_of_the_rate_per_second_with_1_mol_per_L_of_etchant": {"ωB97M-V": 7.3, "PBE0-D3(BJ)": 7.1, "r²SCAN-D4": 8.2, "LC-ωPBE-D3(BJ)": 7.5, "ωB97M-V in C-PCM": 7.2}}, {"celsius": 80, "barrier_by_ωB97M-V_kJ_per_mol": 30.6, "log10_of_the_rate_per_second_with_1_mol_per_L_of_etchant": {"ωB97M-V": 8.3, "PBE0-D3(BJ)": 8.2, "r²SCAN-D4": 9.1, "LC-ωPBE-D3(BJ)": 8.5, "ωB97M-V in C-PCM": 8.2}}], "net_reaction": {"about": "That bond's reaction with the neutral reagent, between separate molecules in the continuum with no explicit water, each at 1 mol/L but for water, which is pure. The form of [OH][Sc]([OH])(<-[OH2])[O][Sc]([OH])([OH])<-[OH2] that is used has OH(Sc) and OH(Sc)(Sc) in place of the named form's O(Sc)(Sc) and OH₂(Sc), since none was found that is clearly lower by ωB97M-V. Against eight measured equilibria, ωB97M-V's net reactions are 28 kJ/mol (109%) too favourable for the four in which HF replaces a borate's OH, and 6 (47%) off on average for the rest. Against the NBS tables (Wagman et al., J. Phys. Chem. Ref. Data 11, Suppl. 2, 1982), ωB97M-V in SMD hydrates a lone HF 14 kJ/mol (43%) too weakly, and a water 4 kJ/mol (16%) too strongly, which by itself makes the side with HF too high.", "smiles": "F + [OH][Sc]([OH])(<-[OH2])[O][Sc]([OH])([OH])<-[OH2] >> [OH][Sc]([OH])(<-[OH2])[F] + [OH][Sc]([OH])([OH])<-[OH2]", "free_energy_at_25_C_kJ_per_mol": {"ωB97M-V": -31.1, "PBE0-D3(BJ)": -24.0, "r²SCAN-D4": -28.5, "LC-ωPBE-D3(BJ)": -29.9, "CCSD(T)": -26.7, "ωB97M-V in C-PCM": -21.6}, "energy_without_thermal_terms_by_ωB97M-V_kJ_per_mol": -17.3}, "other_saddles_or_held_points": {"about": "These are the structures' own B3LYP-D4 energies, with no thermal terms, above the reactants' complex. None is on the paths above.", "list": [{"between": ["intermediate 1", "an intermediate with the bond whole, and a new group other than water on the metal"], "is_a_saddle": true, "energy_kJ_per_mol": 29.3, "changing_bonds_ang": ["O–H 1.11", "O–H 1.16", "O–H 1.34", "O–H 1.27"]}, {"between": ["the products' complex", "an intermediate with the bond whole, and a new group other than water on the metal"], "is_a_saddle": true, "energy_kJ_per_mol": 31.0, "changing_bonds_ang": ["O–Sc 3.50"]}, {"between": ["the reactants' complex", "an intermediate with the bond whole, and a new group other than water on the metal"], "is_a_saddle": true, "energy_kJ_per_mol": 73.1, "changing_bonds_ang": ["O–H 1.21", "Sc–F 2.87", "O–H 1.56", "O–H 1.02", "F–H 1.14"]}]}, "starts_in_the_search": 10890, "series": ["M(OH)₂(H₂O)–OM(OH)₂(H₂O), in which what changes is the element M", "Sc(OH)₂(H₂O)–OSc(OH)₂(H₂O) with each etchant"], "structures_ang": {"the separate cluster": ["O -1.717 0.065 -2.332", "Sc -1.413 0.875 -0.599", "O -2.883 1.906 0.095", "O 0.380 2.009 -0.676", "O -0.789 -0.572 0.709", "Sc 1.168 -1.219 0.883", "O 1.619 -1.503 2.767", "O 1.475 -2.840 -0.157", "O 2.131 0.388 0.133", "H -2.370 0.312 -3.000", "H -3.720 2.187 -0.300", "H 0.440 2.872 -0.238", "H 1.185 1.424 -0.358", "H 1.774 -2.362 3.184", "H 1.221 -3.002 -1.076", "H -1.407 -0.846 1.405", "H 2.907 0.306 -0.440"], "the reactants' complex": ["O 0.423 -1.769 -1.665", "Sc -1.294 -1.271 -0.389", "O -1.661 -3.160 0.154", "O 0.240 -1.180 1.343", "O -0.679 0.769 -0.785", "Sc 1.271 1.431 -0.546", "O -2.592 -0.299 1.140", "O 1.953 3.238 -1.013", "O 0.409 2.354 1.325", "F -0.942 0.727 2.749", "O 2.401 0.269 0.672", "O 1.735 0.362 -2.237", "O -2.695 -1.270 -1.803", "H 1.011 -0.972 -1.944", "H -1.206 -3.598 0.886", "H 2.663 0.215 -2.470", "H 1.116 -0.763 1.101", "H -2.032 0.154 1.853", "H 2.492 3.394 -1.801", "H 1.010 2.847 1.902", "H -0.127 1.742 1.924", "H 3.093 -0.266 0.258", "H -0.128 -0.548 2.012", "H 1.021 -2.465 -1.354", "H -1.379 1.405 -0.584", "H -2.881 -0.478 -2.325", "H -3.225 -0.871 1.600"], "saddle 1": ["O 3.044 -1.110 -1.390", "Sc 1.070 -1.278 -1.089", "O 1.011 -3.203 -1.721", "O -1.201 -1.536 -0.617", "O 1.025 0.567 0.069", "Sc -0.651 1.662 0.650", "O -0.075 3.539 0.685", "O 1.109 -2.025 1.088", "O 0.279 -0.244 -2.697", "F -1.034 -0.748 1.833", "O -1.073 1.545 -1.500", "O -2.591 1.720 1.067", "O 0.032 1.324 2.779", "H 3.488 -0.275 -1.190", "H 1.831 -3.664 -1.942", "H -1.327 -1.262 0.333", "H -1.770 -0.946 -1.135", "H -0.666 4.267 0.921", "H 0.977 -2.979 1.198", "H -0.541 0.848 -2.054", "H 0.910 0.137 -3.325", "H -1.997 1.500 -1.787", "H 0.332 -1.585 1.533", "H -3.114 0.935 1.281", "H 1.713 0.560 0.751", "H -0.419 1.838 3.466", "H -0.360 0.412 2.794"], "intermediate 1": ["O 0.051 -2.153 -1.005", "Sc -1.512 -1.065 -0.308", "O -3.353 -1.740 -0.693", "O -1.410 -1.641 1.642", "O -0.874 0.839 0.236", "Sc 0.955 1.813 -0.397", "O 0.194 1.753 -2.307", "O 1.742 1.246 1.660", "O -1.594 -0.064 -2.315", "F 2.738 2.525 -0.864", "O 0.320 3.595 0.287", "O 1.856 -0.255 -0.813", "O 1.002 -1.148 2.559", "H 0.333 -2.922 -0.489", "H -3.842 -2.255 -0.036", "H 2.545 -0.535 -0.193", "H -1.786 -2.478 1.947", "H 0.818 1.699 -3.045", "H 1.458 0.351 2.011", "H -1.540 -0.619 -3.106", "H -0.867 0.661 -2.403", "H -0.587 3.681 0.613", "H 1.547 1.885 2.362", "H 1.217 -1.035 -0.889", "H -1.074 1.051 1.159", "H 1.587 -1.814 2.168", "H 0.077 -1.376 2.219"], "saddle 2": ["O 0.223 -1.281 -1.527", "Sc -1.479 -1.010 -0.090", "O -2.091 -2.822 -0.750", "O -0.273 -1.579 1.473", "O -0.645 1.018 0.095", "Sc 1.910 1.534 0.319", "O 3.725 1.948 0.996", "O 0.510 2.043 1.902", "O -3.135 -0.502 0.921", "F 1.520 3.226 -0.581", "O 2.135 0.419 -1.389", "O 1.974 -0.415 1.387", "O -2.391 0.009 -1.979", "H 0.589 -2.165 -1.667", "H -2.926 -3.193 -0.435", "H 1.067 -0.916 1.449", "H -0.640 -1.548 2.367", "H 4.174 2.771 0.755", "H 0.541 1.503 2.705", "H -3.894 -1.097 0.977", "H 2.229 0.894 -2.227", "H 1.011 -0.624 -1.502", "H -0.274 1.526 1.092", "H 2.613 -1.054 1.038", "H -1.063 1.695 -0.457", "H -3.357 -0.059 -2.046", "H -2.053 -0.321 -2.827"], "the products' complex": ["O 0.406 0.531 -1.638", "Sc -1.687 0.576 -0.847", "O -1.045 1.608 0.798", "O -1.954 2.077 -2.165", "O -1.098 -1.306 0.202", "Sc 2.313 -0.700 1.588", "O 1.325 1.301 1.674", "O 3.670 0.117 2.821", "O -3.605 0.281 -0.349", "F 3.139 -2.484 1.546", "O 0.488 -1.351 2.238", "O 2.464 -0.388 -0.423", "O -1.959 -1.017 -2.517", "H 0.701 1.282 -2.171", "H -1.656 1.721 1.539", "H 1.236 0.161 -1.159", "H -2.847 2.351 -2.415", "H 1.837 2.068 1.380", "H 4.448 -0.401 3.071", "H -4.305 0.859 -0.680", "H 0.365 1.436 1.320", "H 0.439 -2.233 2.633", "H -0.477 -1.337 1.013", "H 2.906 -1.061 -0.959", "H -0.914 -2.099 -0.322", "H -2.845 -1.045 -2.912", "H -1.345 -0.946 -3.265"]}, "run_times": ["search by a learned potential (OrbMol-v2) plus a model of solvation (27 atoms): 920 s on 32 vCPUs (AMD EPYC).", "convergence of saddles, with the descents to their ends, by B3LYP-D4 in C-PCM water, in PySCF, 10 runs (27 atoms): 428 to 4,072 s each on 16 vCPUs (AMD EPYC, Intel Xeon).", "relaxation of the lowest candidates by B3LYP-D4 in C-PCM water, in PySCF, 6 runs (27 atoms): 60 to 568 s each on 16 vCPUs (AMD EPYC).", "search by a learned potential (OrbMol-v2) plus a model of solvation, 7 runs (10 to 27 atoms): 74 to 2,082 s each on 16 vCPUs (AMD EPYC, Intel Xeon).", "vibrations by B3LYP-D4 in C-PCM water, in PySCF, 5 runs (27 atoms): 611 to 1,093 s each on 32 vCPUs (AMD EPYC).", "def2-TZVPD single points in PySCF, in four functionals in SMD water, and in ωB97M-V also in C-PCM and a vacuum, 12 runs (27 atoms): 757 to 1,261 s each on 8 vCPUs (AMD EPYC, Intel Xeon).", "relaxation of the lowest candidates by B3LYP-D4 in C-PCM water, in PySCF, 2 runs (17 atoms): 308 to 338 s each on 8 vCPUs (AMD EPYC).", "vibrations by B3LYP-D4 in C-PCM water, in PySCF, 2 runs (17 atoms): 398 to 406 s each on 16 vCPUs (AMD EPYC).", "def2-TZVPD single points in PySCF, in four functionals in SMD water, and in ωB97M-V also in C-PCM and a vacuum, 6 runs (2 to 17 atoms): 11 to 538 s each on 4 vCPUs (AMD EPYC, Intel Xeon).", "relaxation of the lowest candidates by B3LYP-D4 in C-PCM water, in PySCF, 4 runs (2 to 10 atoms): 12 to 149 s each on 4 vCPUs (AMD EPYC, Intel Xeon).", "vibrations by B3LYP-D4 in C-PCM water, in PySCF, 4 runs (2 to 10 atoms): 7 to 135 s each on 4 vCPUs (AMD EPYC, Intel Xeon).", "search by a learned potential (OrbMol-v2) plus a model of solvation, 3 runs (2 to 10 atoms): 11 to 259 s each on 4 vCPUs (AMD EPYC)."]}